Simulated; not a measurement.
{"formula": "CrFe14Zn", "space_group": "Cmmm", "property": "magnetocrystalline anisotropy and orbital moments", "method": {"name": "r²SCAN with spin–orbit coupling, in the projected form, by second variation, summed by tetrahedra, without the spins' canting", "program": "dft", "known_error": "On 20 ferromagnetic metals in our tests, given their measured structures and orders, it had the measured easy direction for 16 and the anisotropy constant within a factor of two for 10, but another order can reverse its sign. r²SCAN has no unique form for spins that can tilt. On 60 random magnets with small cells, in the DFT code but with smearing, older PAW data and coarser k-meshes, the spin–orbit part in its multicollinear form, which we trust less, differed from the projected form's by a median of 21%, and had the other sign for 6."}, "notes": ["The anisotropy field is 2K/M, the magnetic hardness is √(K/μ₀M²), and the bound on the energy product is for a coercivity as large as that field.", "The anisotropy is for 0 K, and includes the dipolar energy. We haven't tested the orbital moments against measurements.", "The remaining notes are on the crystal's structure and ground state.", "r²SCAN puts the magnetic metals Cr, Fe and Co too low in energy beside many of their compounds, so one that has been made can seem unstable, most of all where that element is among its competing phases.", "r²SCAN can give a metal moments that are too large, or that the real one lacks, and can choose the wrong order."], "values": {"anisotropy_constant_MJ_per_m3": 0.5, "anisotropy_energy_meV_per_magnetic_atom": 0.039, "easy_axis": "c", "hard_axis": "a", "direction_is_clear_of_the_k_point_error": true, "anisotropy_field_T": 0.61, "magnetic_hardness_parameter": 0.39, "bound_on_the_energy_product_kJ_per_m3": 698, "spin_magnetisation_T": 2.05, "orbital_moments_μB": {"spins along c": {"Cr": -0.02, "Fe1": 0.047, "Fe2": 0.048, "Fe3": 0.044, "Fe4": 0.05, "Fe5": 0.05, "Fe6": 0.051}, "spins along b": {"Cr": -0.019, "Fe1": 0.048, "Fe2": 0.048, "Fe3": 0.053, "Fe4": 0.047, "Fe5": 0.047, "Fe6": 0.044}}}, "structure": {"cell": {"a": 5.847, "b": 8.067, "c": 8.067}, "sites": [["Cr", "2a", 0, 0, 0], ["Fe", "2c", 0.5, 0, 0.5], ["Fe", "2d", 0, 0, 0.5], ["Fe", "4e", 0.25, 0.25, 0], ["Fe", "4f", 0.25, 0.25, 0.5], ["Fe", "8n", 0, 0.2512, 0.2491], ["Fe", "8o", 0.2497, 0, 0.2542], ["Zn", "2b", 0.5, 0, 0]], "relaxed_in": "r²SCAN", "starting_structure": "a calculated one from the Alexandria database"}, "ground_state": {"method": "r²SCAN", "program": "dft", "energy_above_hull_meV_per_atom": 35, "magnetic_order": "ferrimagnetic"}, "notes_on_the_results": {"notes": ["In the calculated order, spins are parallel out to 2.46 Å, and opposed in all of the Cr–Fe3 pairs at 2.49 Å and in none of the Fe1–Fe4 pairs at 2.49 Å. An element's sites are numbered as they come in the structure. The real crystal's pattern can be another.", "Spin–orbit coupling is added to the collinear state by second variation. In r²SCAN the spin moments within atomic spheres are Cr −2.76, Fe1 2.79, Fe2 2.75, Fe3 2.70, Fe4 2.80, Fe5 2.71, Fe6 2.76, Zn −0.07 μB. The magnetic atoms are taken to be those of Cr, Fe1, Fe2, Fe3, Fe4, Fe5 and Fe6.", "The easiest direction is c. Spins along b cost 0.0394 meV per magnetic atom more, and along a, the hardest, 0.0455. The barrier between the first two is K = 0.50 MJ/m³, to within about 0.03 from the k-points and how they are summed.", "In meV per magnetic atom, the energy along b less that along c is made of +0.044 from spin–orbit coupling in second variation with smearing, +0.005 from removing the smearing and −0.009 from the dipolar fields between the atoms (without a sample's shape). Half the change in each element's spin–orbit energy is Cr +0.000, Fe +0.042, Zn +0.001. That splits what two elements cause together equally between them, and would add up to the first part if second order were exact.", "Orbital moments are means over a site's atoms, projected on orthogonalised (Löwdin) atomic orbitals, in second variation, and positive where parallel to the atom's spin.", "The dipolar part is summed over the spin density of the run without spin–orbit coupling. It leaves out each atom's field on itself, taking an atom to be all the points that lie nearest to it.", "In its projected form, r²SCAN sees the spin density only along the direction that is being tested, so a tilt of the spins away from that direction has no exchange field. Symmetry lets the spins cant when they lie along some of these directions. The projected form leaves out the energy of that canting, which can exceed the whole anisotropy, and reverse its sign.", "The finest k-mesh has 2,048 points. The directions' energies are summed on it by tetrahedra, which have no smearing but converge more slowly with the k-mesh. The density, the spin and orbital moments and the elements' shares have a Gaussian smearing of 0.1 eV. The PAW data and the cutoff, of 561 eV, are the defaults of the DFT code."]}, "run_times": {"this_property": ["r²SCAN single point (16 atoms, 256 k-points, spin-polarised): 75 s on 8 vCPUs (Intel Xeon).", "NumPy and SciPy, dipolar sum over the spin density: 14 s on 8 vCPUs (Intel Xeon).", "r²SCAN single point with force-theorem magnetic anisotropy, continued from the converged state (16 atoms, 256 k-points, 2,048-point k-mesh for the non-self-consistent bands, spin-polarised): 16 min on 8 vCPUs (Intel Xeon).", "Together these used 2.3 vCPU-hours."]}}